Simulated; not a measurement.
{"formula": "Ba4ZrAs4", "space_group": "P4_2/nmc", "property": "lattice thermal conductivity", "of": {"temperature_K": 600}, "method": {"name": "the phonons' Boltzmann equation with three-phonon, four-phonon and isotope scattering, and wave-like tunnelling between branches, on forces from r²SCAN+rVV10", "program": "The DFT code, phono3py 4.13 and FourPhonon 1.3, with our own scripts for the force constants", "known_error": "In our test of r²SCAN near 300 K on 7 crystals with such strongly damped phonons, it was typically a factor of 1.4 from the measured value, and mostly too low."}, "notes": ["The crystal is taken as perfectly ordered, and any mixing of its elements on one kind of site, as in a solid solution, would usually lower the conductivity, and greatly if their masses differ widely.", "The conductivity is a mean over directions, for the perfect lattice as it is at 0 K, whether or not that survives to this temperature.", "The force constants were fitted to the forces in 66 randomly displaced supercells, with Born charges found by perturbation theory with r²SCAN.", "The strongest bonds set the cubic forces' share, which says little of a loosely held atom.", "The carriers' medians are weighted by the heat that each mode carries, and that of the free path needn't be the product of the other two. These medians follow whichever modes still carry the heat, so more scattering can raise them.", "Branches are counted from the lowest at each wavevector.", "The phonons' mesh has 441 wavevectors, and a listed mode's share of the heat is that of all its equivalent wavevectors together. The modes nearest Γ also stand for the longer waves that the mesh misses, so their shares, and those of the lowest frequencies, depend on the mesh.", "Tunnelling between branches is in the conductivity, and is left out of the shares of the heat and of the medians.", "Wavevectors q are in the reciprocal axes of the conventional cell.", "The remaining notes are on the crystal's structure and ground state.", "The gap in r²SCAN+rVV10 is typically 20 to 30% too narrow, by our tests."], "caution": "Some of these results are doubtful; see the notes after them.", "structure": {"origin_choice": 2, "cell": {"a": 9.421, "c": 7.131}, "sites": [["Ba", "8g", 0.25, 0.0254, 0.5838], ["Zr", "2a", 0.75, 0.25, 0.75], ["As", "8g", 0.25, 0.5224, 0.044]], "relaxed_in": "r²SCAN+rVV10", "starting_structure": "a calculated one from the Alexandria database"}, "values": {"conductivity_W_per_m_K": 0.72, "conductivity_by_axis_W_per_m_K": {"a": 0.74, "b": 0.74, "c": 0.7}, "isotopically_pure_conductivity_W_per_m_K": 0.72, "conductivity_in_100_nm_grains_W_per_m_K": 0.6, "conductivity_by_axis_within_one_100_nm_grain_W_per_m_K": {"a": 0.62, "b": 0.62, "c": 0.56}, "frequency_below_which_heat_is_carried_in_100_nm_grains_cm-1": {"50%": 32, "90%": 81}, "percent_of_heat_by_the_lowest_three_branches_in_100_nm_grains": 58, "lattice_thermal_diffusivity_mm2_per_s": 0.62, "isochoric_heat_capacity_MJ_per_m3_K": 1.17, "heat_carriers": {"median_free_path_nm": 14, "median_speed_km_per_s": 1.7, "median_lifetime_ps": 6.9, "percent_of_heat_capacity_that_carries_half_the_heat": 0.73}, "frequency_below_which_heat_is_carried_cm-1": {"50%": 27, "90%": 75}, "percent_of_heat_by_frequency_cm-1": {"0 to 10": 10, "10 to 20": 24, "20 to 30": 23, "30 to 40": 11, "40 to 50": 7, "50 to 60": 7, "60 to 70": 6, "70 to 80": 4, "80 to 90": 2, "90 to 100": 2, "over 100": 4}, "percent_of_heat_by_branch": {"1": 27, "2": 19, "3": 21, "4": 4, "5": 2, "6": 2, "7 to 54": 26}, "modes_that_carry_the_most_heat": [{"branch": 3, "at": "q = (1/7, 0, 1/9)", "equivalent_wavevectors": 8, "frequency_cm-1": 25, "speed_km_per_s": 3.3, "lifetime_ps": 17, "percent_of_heat": 6.5}, {"branch": 1, "at": "q = (1/7, 0, 0)", "equivalent_wavevectors": 4, "frequency_cm-1": 9, "speed_km_per_s": 1.8, "lifetime_ps": 78, "percent_of_heat": 4.8}, {"branch": 3, "at": "q = (1/7, 0, 0)", "equivalent_wavevectors": 4, "frequency_cm-1": 17, "speed_km_per_s": 3.4, "lifetime_ps": 20, "percent_of_heat": 4.5}, {"branch": 2, "at": "q = (0, 0, 1/9)", "equivalent_wavevectors": 2, "frequency_cm-1": 9, "speed_km_per_s": 1.7, "lifetime_ps": 87, "percent_of_heat": 2.7}, {"branch": 1, "at": "q = (0, 0, 1/9)", "equivalent_wavevectors": 2, "frequency_cm-1": 9, "speed_km_per_s": 1.7, "lifetime_ps": 87, "percent_of_heat": 2.7}, {"branch": 3, "at": "q = (0, 0, 1/9)", "equivalent_wavevectors": 2, "frequency_cm-1": 17, "speed_km_per_s": 3.2, "lifetime_ps": 23, "percent_of_heat": 2.4}, {"branch": 1, "at": "q = (1/7, 1/7, 1/9)", "equivalent_wavevectors": 8, "frequency_cm-1": 15, "speed_km_per_s": 1.7, "lifetime_ps": 25, "percent_of_heat": 2.2}, {"branch": 3, "at": "q = (1/7, 1/7, 1/9)", "equivalent_wavevectors": 8, "frequency_cm-1": 32, "speed_km_per_s": 3.5, "lifetime_ps": 5.7, "percent_of_heat": 2.1}], "heat_capacity_weighted_anharmonic_linewidth_percent_of_frequency": 4.8, "cubic_forces_at_classical_thermal_displacements_percent_of_harmonic": 27, "four_phonon_percent_of_heat_carrying_phonons_scattering": 12, "tunnelling_percent_of_conductivity": 24}, "ground_state": {"method": "r²SCAN+rVV10", "program": "dft", "energy_above_hull_meV_per_atom": 3, "magnetic_order": "none"}, "notes_on_the_results": {"notes": ["The conductivity would be 12% higher without four-phonon scattering, and unchanged in the relaxation-time approximation.", "Our own correction for the longest sound waves, which phono3py's mesh samples poorly, gives 11% of the conductivity.", "The grains' walls are taken to scatter every phonon. The conductivity in grains includes 0.17 W/(m K) of tunnelling, which was calculated again with the walls' scattering added to the modes' widths. The values by axis within one grain include tunnelling.", "Tunnelling isn't calculated again for the mean values without four-phonon scattering and with one isotope of each element, but is held at 0.17 W/(m K).", "By the fitted force constants, the lowest optical mode at Γ is 36 cm⁻¹, moving the atoms mostly perpendicular to c, with 72% of its kinetic energy on Ba and 28% on As; and the lowest mode of the waves that double the cell, at M, is 30 cm⁻¹, with 52% of its kinetic energy on Ba and 39% on As. Under 40 cm⁻¹ the fit can be off by tens of cm⁻¹, and can hide a weak instability. A mode can be low because its atoms are heavy, so these shares needn't show which atom is held most loosely.", "At 600 K its phonons are strongly damped. Heat then also shifts their frequencies, which is left out, and can change the value by a third or more.", "A separate calculation of its harmonic spectrum, by frozen waves, found no imaginary mode at its own wavevectors."]}, "run_times": {"this_property": ["Drawing of randomly displaced supercells: 2 s on 4 vCPUs (AMD EPYC).", "r²SCAN+rVV10 single point, 70 runs: from 15 s (54 atoms, 4 k-points) to 89 s (90 atoms, 2×2×2 k-mesh) on 16 vCPUs, summing to 33 min.", "r²SCAN DFPT permittivity and Born charges with their ground state (18 atoms, 54 k-points, further k-points of its own for the field's response): 42 s on 16 vCPUs (AMD EPYC).", "phono3py and FourPhonon, phonon Boltzmann transport with three-phonon scattering and randomly sampled four-phonon processes, after a fit of force constants to given forces (18 atoms, 441 three-phonon q-points): 3.1 min on 16 vCPUs (AMD EPYC).", "Together these used 9.9 vCPU-hours."]}}